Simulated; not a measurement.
{"formula": "BaPbSi2O6", "space_group": "Cmcm", "property": "spin–orbit splittings at the band edges", "method": {"name": "r²SCAN with spin–orbit coupling", "program": "dft", "known_error": "In our tests on 11 semiconductors with no atom heavier than tellurium, r²SCAN's split-off energies were typically 5% under the measured ones (in Carrier and Wei, arXiv:cond-mat/0403409), while its gaps are usually too narrow, and its spin splittings have had only one test against measurement (Sakano et al., arXiv:1205.3005)."}, "notes": ["The bands, and so the gap, were made self-consistent with spin–orbit coupling, with no atom moved.", "The crystal has an inversion, which with time reversal keeps every level twofold, so no band's spins are split.", "Coordinates of k are in the reciprocal axes of the conventional cell.", "The remaining notes are on the crystal's structure and ground state.", "The gap in r²SCAN is typically 20 to 30% too narrow, by our tests.", "With spin–orbit coupling a gap in r²SCAN is usually too narrow, so it needn't be nearer the real one than the gap without."], "values": {"r²SCAN_gap_without_the_coupling_eV": 4.41, "r²SCAN_gap_with_the_coupling_eV": 4.21, "valence_top_at": "zone-boundary point k = (0.5, 0.5, 0)", "conduction_bottom_at": "Γ", "valence_spin_splitting_meV": 0, "valence_spin_splitting_coefficient_α_eV_Å": 0, "conduction_spin_splitting_meV": 0, "conduction_spin_splitting_coefficient_α_eV_Å": 0}, "structure": {"cell": {"a": 5.527, "b": 15.481, "c": 7.326}, "sites": [["Ba", "4c", 0, 0.281, 0.25], ["Pb", "4c", 0, 0.5743, 0.25], ["Si", "8f", 0, 0.1043, 0.5298], ["O", "4a", 0, 0, 0], ["O", "4c", 0, 0.876, 0.25], ["O", "16h", 0.2422, 0.1476, 0.0504]], "relaxed_in": "r²SCAN", "starting_structure": "a measured one from the Crystallography Open Database"}, "ground_state": {"method": "r²SCAN", "program": "dft", "energy_above_hull_meV_per_atom": 0, "magnetic_order": "none"}, "notes_on_the_results": {"notes": ["Without the coupling, neither edge is a threefold level that lies clear of the other bands, so no split-off energy is given."]}, "run_times": {"this_property": ["r²SCAN+SOC single point with band energies (20 atoms, 36 k-points, with a search for the band edges over many further k-points): 20 s on 16 vCPUs (AMD EPYC)."]}}